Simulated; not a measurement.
{"formula": "MgRh6Sb4", "space_group": "P-6m2", "property": "electric field gradients and quadrupole couplings", "method": {"name": "r²SCAN", "program": "dft", "known_error": "In our tests on 74 crystals, 83 quadrupole couplings of various elements lay typically 10% from the measured ones, and within 25% four times in five, though small ones can be far off."}, "notes": ["The gradients are for atoms at rest. Vzz is the tensor's principal value of largest size. A coupling is the size of eQVzz/h, for the isotope's tabulated quadrupole moment Q (Stone, IAEA, INDC(NDS)-0833, 2021). A site's number counts its element's sites in the structure's order.", "Spin–orbit coupling is left out, which can move the gradients at and beside Sb. In our tests it moved some heavy elements' by next to nothing, and Bi's in Bi₂Se₃ by over half."], "caution": "Some of these results are doubtful; see the notes after them.", "structure": {"cell": {"a": 7.693, "c": 3.811}, "sites": [["Mg", "1a", 0, 0, 0], ["Rh", "3j", 0.5342, 0.4658, 0], ["Rh", "3k", 0.1957, 0.8043, 0.5], ["Sb", "1c", "1/3", "2/3", 0], ["Sb", "3k", 0.8128, 0.1872, 0.5]], "relaxed_in": "r²SCAN", "starting_structure": "a calculated one from the Alexandria database"}, "values": {"sites": {"Mg": {"Vzz_1e21_V_per_m2": -0.03}, "Rh1": {"Vzz_1e21_V_per_m2": -1.15, "asymmetry": 0.72}, "Rh2": {"Vzz_1e21_V_per_m2": -3.77, "asymmetry": 0.58}, "Sb1": {"Vzz_1e21_V_per_m2": -2.85, "asymmetry": 0.0, "Vzz_axis": "along c", "isotope": "121Sb", "quadrupole_coupling_size_MHz": 37.5, "highest_NQR_line_MHz": 11.2}, "Sb2": {"Vzz_1e21_V_per_m2": -15.1, "asymmetry": 0.72, "Vzz_axis": "at right angles to c", "isotope": "121Sb", "quadrupole_coupling_size_MHz": 199, "highest_NQR_line_MHz": 55.0}}}, "ground_state": {"method": "r²SCAN", "program": "dft", "energy_above_hull_meV_per_atom": 69, "magnetic_order": "none"}, "notes_on_the_results": {"notes": ["By Löwdin's projections, Sb1's p orbital along the axis of Vzz holds 1.10 electrons, and the two across it 1.10 each on average; Sb2's p orbital along the axis of Vzz holds 1.17 electrons, and the two across it 1.12 each on average. These counts move charge from anions to cations, so they compare only between sites with like neighbours, and to about 0.03 electron. In our tests an imbalance of under 0.2 electron followed the gradient poorly.", "At Mg, Rh1 and Rh2, a coarser mesh of k-points may change the gradient by up to a quarter, or by 0.04 × 10²¹ V/m² where it is small.", "At Mg the asymmetry comes out as 0.00, and 25Mg's coupling and highest NQR line as 0.134 and 0.04 MHz. Only Vzz is given as a value, and it shows only that the gradient is near zero, since in a metal so small a one may be mostly the k-mesh's noise."]}, "run_times": {"this_property": ["r²SCAN single point with electric field gradients (11 atoms, 1,377 k-points): 18 s on 16 vCPUs (AMD EPYC).", "r²SCAN single point with electric field gradients (11 atoms, 637 k-points): 32 s on 4 vCPUs (AMD EPYC).", "r²SCAN single point (11 atoms, 637 k-points): 48 s on 4 vCPUs (AMD EPYC).", "Together these used 10 vCPU-minutes."]}}